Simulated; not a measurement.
{"formula": "V2Mo2O11", "space_group": "R-3m", "property": "point defect", "of": {"defect": "Mo vacancy"}, "method": {"name": "r²SCAN+rVV10 supercell at one k-point, searched from several starting structures in PBEsol, corrected for its size, and set against HSE06's band edges", "program": "VASP 6.6.1, with our DFT code for the band edges and the permittivity, and pydefect 0.10.1 for the correction", "known_error": "This sort of defect wasn't checked systematically, but donors' levels deeper than 0.1 eV were 0.4 eV from measured ones on average, and anion vacancies' 0.6 eV; formation energies were 0.5 eV off for Schottky and Frenkel pairs, nearly all in halides, and a like calculation of neutral oxygen vacancies was 0.8 eV off."}, "caution": "Some of these results are doubtful; see the notes after them.", "values": {"stable_charges": null, "transition_levels": null, "formation_energy_with_fermi_level_at_valence_band_top_eV": null, "formation_energy_with_fermi_level_in_mid_gap_eV": null}, "structure": {"cell": {"a": 5.393, "c": 24.456}, "sites": [["V", "6c", 0, 0, 0.1304], ["Mo", "6c", 0, 0, 0.387], ["O", "6c", 0, 0, 0.317], ["O", "9d", 0.5, 0, 0.5], ["O", "18h", 0.1559, 0.8441, 0.0795]], "relaxed_in": "r²SCAN+rVV10", "starting_structure": "a calculated one from the Open Quantum Materials Database"}, "ground_state": {"method": "r²SCAN+rVV10", "program": "our DFT code", "energy_above_hull_meV_per_atom": 117, "magnetic_order": "none"}, "notes_on_the_results": {"notes": ["By its imaginary polar vibration the perfect crystal would distort at 0 K, and these numbers are for the undistorted form.", "Charges from +2 to −6 were calculated, in a supercell of 60 atoms whose images lie 10.3 Å apart. There, at one mean-value k-point, away from Γ, VASP relaxed 30 defect structures with PBEsol, and then, with r²SCAN+rVV10, the best at each charge that the defect held. A relaxation stops, often at its first step in the second functional, once it is predicted to gain under 4 meV more in the first or 8 meV in the second, and that gain is counted. One that runs out of steps may have up to 50 meV left. The size correction (after Kumagai and Oba) uses a static permittivity taken as 15 to over 200 by axis. In our DFT code's perturbation theory with r²SCAN a polar vibration is imaginary, at 463i cm⁻¹, so the crystal has no static permittivity of its own, and that vibration is taken as real and very soft.", "In our DFT code's perturbation theory with r²SCAN a polar vibration at Γ is imaginary, at 463i cm⁻¹, so the crystal would distort, unless zero-point motion or heat holds it. The numbers below are for its undistorted form, and may include some of that distortion's gain. Any correction for the cell's size uses a stand-in for its permittivity. So they are printed only as calculated, and, whatever is said below, none counts as a value.", "The band edges are HSE06's, by our DFT code, 1.8 eV apart. Aligned by the mean electrostatic potential, HSE06's valence-band top lies 0.63 eV below r²SCAN+rVV10's, and its conduction-band bottom 0.20 eV above r²SCAN+rVV10's, whose gap is 0.93 eV with the supercell's settings. Unless it is said below, a deep level stays put while those edges move, so its depth changes by that edge's shift.", "The defect's levels aren't settled, since at a charge of 0, −2, −4 and −6 the whole cell rearranged. Started from the same rearrangement, the perfect supercell falls by 0.91 eV in PBEsol, so at the search's rough settings the crystal itself isn't stable.", "These further numbers aren't settled. States at a charge of 0, −2, −4 and −6 aren't counted, since the whole cell rearranged. If they are counted, then by r²SCAN+rVV10's own states, at 0, −2, −4 and −6, (0/−6) lies 0.20 eV below the conduction-band bottom, the uncounted state at a charge of −2 misses being stable by 1.50 eV and the uncounted state at a charge of −4 misses being stable by 0.55 eV. A carrier in a wide orbital is counted from its band edge there, and moves with it from r²SCAN to HSE06. The energy of so spread an electron depends on the cell. At its one k-point, the perfect crystal's lowest empty level lies 0.23 eV above the conduction-band bottom. A rearranged cell's energy may include the 0.91 eV that the perfect supercell gains too. The formation energy in mid-gap is then 3.66 eV, under the conditions of growth that favour the defect most.", "The remaining notes are on the crystal's structure and ground state.", "At its size, the gap in r²SCAN+rVV10 is typically 20 to 40% too narrow, by our tests, and can be under half the real one."]}, "run_times": {"this_property": ["Our DFT code, r²SCAN single point, 2 runs (15 atoms): 6 s (49 k-points) and 24 s (196 k-points) on 4 vCPUs.", "Our DFT code, r²SCAN single point with band energies (15 atoms, 108 k-points, bands at 90 k-points): 7 s on 16 vCPUs (AMD EPYC).", "Our DFT code, r²SCAN single point with band energies, 2 runs (15 atoms, 108 k-points): 5 s (bands at 4 k-points) and 6 s (bands at 26 k-points) on 4 vCPUs.", "Our DFT code, HSE06 single point with band energies (15 atoms, 108 k-points, bands at 3 k-points): 1.8 min on 16 vCPUs (AMD EPYC).", "Our DFT code, r²SCAN DFPT Γ-point phonons, permittivity and Born charges with their ground state (15 atoms, 108 k-points, further k-points of its own for the field's response): 2.5 min on 4 vCPUs (Intel Xeon Platinum 8488C).", "pydefect, finite-size charge corrections, 33 runs: 2 to 4 s each on 4 vCPUs, summing to 94 s.", "Its runs, timed or not, include those on the perfect crystal, and any on an element, but not those behind its hull of competing phases."]}}